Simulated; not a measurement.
{"formula": "La6SbAs3P2", "space_group": "C2/m", "property": "electric field gradients and quadrupole couplings", "method": {"name": "r²SCAN+rVV10", "program": "dft", "known_error": "In our tests on 74 crystals, 83 quadrupole couplings of various elements lay typically 10% from the measured ones, and within 25% four times in five, though small ones can be far off."}, "notes": ["The gradients are for atoms at rest. Vzz is the tensor's principal value of largest size. A coupling is the size of eQVzz/h, for the isotope's tabulated quadrupole moment Q (Stone, IAEA, INDC(NDS)-0833, 2021). A site's number counts its element's sites in the structure's order.", "Spin–orbit coupling is left out, which can move the gradients at and beside Sb. In our tests it moved some heavy elements' by next to nothing, and Bi's in Bi₂Se₃ by over half."], "caution": "Some of these results are doubtful; see the notes after them.", "values": {"sites": {"La1": {"Vzz_1e21_V_per_m2": 0.18, "asymmetry": 0.54, "isotope": "139La", "quadrupole_coupling_size_MHz": 0.885, "highest_NQR_line_MHz": 0.184}, "La2": {"Vzz_1e21_V_per_m2": -2.07, "asymmetry": 0.16, "isotope": "139La", "quadrupole_coupling_size_MHz": 10.3, "highest_NQR_line_MHz": 2.2}, "La3": {"Vzz_1e21_V_per_m2": 1.77, "asymmetry": 0.28, "isotope": "139La", "quadrupole_coupling_size_MHz": 8.79, "highest_NQR_line_MHz": 1.87}, "Sb": {"Vzz_1e21_V_per_m2": -0.66, "asymmetry": 0.75, "isotope": "121Sb", "quadrupole_coupling_size_MHz": 8.73, "highest_NQR_line_MHz": 2.41}, "As1": {"Vzz_1e21_V_per_m2": 1.85, "asymmetry": 0.16, "Vzz_axis": "towards a neighbouring La", "isotope": "75As", "quadrupole_coupling_size_MHz": 13.9, "highest_NQR_line_MHz": 7.0}, "As2": {"Vzz_1e21_V_per_m2": -1.09, "asymmetry": 0.17, "Vzz_axis": "towards a neighbouring La", "isotope": "75As", "quadrupole_coupling_size_MHz": 8.17, "highest_NQR_line_MHz": 4.11}, "P": {"Vzz_1e21_V_per_m2": -0.15, "asymmetry": 0.28}}}, "structure": {"cell": {"a": 19.084, "b": 4.376, "c": 8.775, "beta": 103.19}, "sites": [["La", "4i", 0.1687, 0, 0.5803], ["La", "4i", 0.1714, 0, 0.0903], ["La", "4i", 0.4979, 0, 0.7378], ["Sb", "2a", 0, 0, 0], ["As", "2c", 0, 0, 0.5], ["As", "4i", 0.3344, 0, 0.1684], ["P", "4i", 0.332, 0, 0.6643]], "relaxed_in": "r²SCAN+rVV10", "starting_structure": "a calculated one from the Alexandria database"}, "ground_state": {"method": "r²SCAN+rVV10", "program": "dft", "energy_above_hull_meV_per_atom": 25, "magnetic_order": "none"}, "notes_on_the_results": {"notes": ["By Löwdin's projections, As1's p orbital along the axis of Vzz holds 1.33 electrons, and the two across it 1.32 each on average; As2's p orbital along the axis of Vzz holds 1.33 electrons, and the two across it 1.33 each on average. These counts move charge from anions to cations, so they compare only between sites with like neighbours, and to about 0.03 electron. In our tests an imbalance of under 0.2 electron followed the gradient poorly.", "At La1, La2, La3, Sb and P, a coarser mesh of k-points may change the gradient by up to a quarter, or by 0.04 × 10²¹ V/m² where it is small.", "The remaining notes are on the crystal's structure and ground state.", "The ground state's bands, in r²SCAN+rVV10, touch or overlap only slightly, and that functional can close a real gap."]}, "run_times": {"this_property": ["r²SCAN+rVV10 single point with electric field gradients, 2 runs (12 atoms): 20 s (288 k-points) and 34 s (648 k-points) on 16 vCPUs (AMD EPYC).", "r²SCAN+rVV10 single point (12 atoms, 288 k-points): 23 s on 16 vCPUs (AMD EPYC).", "Together these used 21 vCPU-minutes."]}}